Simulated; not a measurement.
{"formula": "Mg3MoN4", "space_group": "Pmn2_1", "property": "point defect", "of": {"defect": "Li on Mg's site", "site": ["Mg", "2a", 0, 0.1612, 0]}, "method": {"name": "HSE06 supercell at one k-point, with the atoms held where r²SCAN left them after a search in PBEsol, and corrected for its size", "program": "VASP 6.6.1, with our DFT code for the band gap and the permittivities, and pydefect 0.10.1 for the correction", "known_error": "Only two deep acceptors' levels were checked, which were 0.06 and 0.13 eV deeper than measured; it binds localised holes less deeply than our study in r²SCAN, by up to 2 eV in the widest gaps."}, "notes": ["Charges from +1 to −1 were calculated, in a supercell of 64 atoms whose images lie 10.3 Å apart. There, at one mean-value k-point, away from Γ, VASP relaxed nine defect structures with PBEsol, and then, with r²SCAN, the best at each charge that the defect held. A relaxation stops, often at its first step in the second functional, once it is predicted to gain under 4 meV more in the first or 8 meV in the second, and that gain is counted. One that runs out of steps may have up to 50 meV left. The size correction (after Kumagai and Oba) uses a static permittivity of 8.6 to 10.8 by axis. Of two sites it is on the one that is lowest at a charge of −1, by 0.05 eV in PBEsol. Its other charges were started only there, and on another site its levels may differ.", "Only the nearest neighbours are listed, so longer bonds may be left out.", "The remaining notes are on the crystal's structure and ground state.", "The gap in r²SCAN is typically 20 to 30% too narrow, by our tests."], "caution": "Some of these results are doubtful; see the notes after them.", "structure": {"cell": {"a": 6.726, "b": 5.816, "c": 5.229}, "sites": [["Mg", "2a", 0, 0.1612, 0], ["Mg", "4b", 0.2476, 0.3309, 0.4993], ["Mo", "2a", 0, 0.8293, 0.4906], ["N", "2a", 0, 0.1351, 0.5969], ["N", "2a", 0, 0.8266, 0.1381], ["N", "4b", 0.2305, 0.6774, 0.5976]], "relaxed_in": "r²SCAN", "starting_structure": "a calculated one from the Materials Project"}, "values": {"host_band_gap_eV": 4.25, "stable_charges": [0, -1], "further_charges_may_be_stable": true, "transition_levels": [{"charges": "0/-1", "above_valence_band_eV": 0.69, "below_conduction_band_eV": 3.56}]}, "ground_state": {"method": "r²SCAN", "program": "our DFT code", "energy_above_hull_meV_per_atom": 0, "magnetic_order": "none"}, "notes_on_the_results": {"notes": ["VASP then ran HSE06 on two of the defect's structures and on the perfect cell, with the atoms held. Those are the states that were stable in r²SCAN or might become so, and the hybrid hasn't tested any other charge. The valence-band top is the perfect cell's highest level, moved by r²SCAN's step from its k-point to the true top, and the gap of 4.3 eV is HSE06's by our DFT code.", "As the Fermi level rises through the gap, the defect's charge goes from 0 to −1. (0/−1) lies 0.69 eV above the valence-band top and 3.56 eV below the conduction-band bottom. No positive state was found to be stable in the gap (but no starting structure put a second hole into the first one's distortion).", "Counting from the valence-band top, the study from r²SCAN's energies, in the same gap, has (0/−1) at 0.81 eV. That study's energy at a charge of 0 isn't plain r²SCAN's, whose self-interaction tends to spread a carrier. The trapped hole's energy is taken from its orbital, as calculated in the same structure without that carrier.", "At a charge of −1, it has 4 N at 2.10 to 2.18 Å, where Mg had 4 N at 2.08 to 2.11 Å. At a charge of 0, with one unpaired electron and 65% of the atoms' spin on two N, it has 3 N at 2.05 to 2.11 Å, where Mg had 4 N at 2.08 to 2.11 Å (of which 1 N is now 2.51 Å away).", "At a charge of 0, HSE06 leaves a force of 0.9 eV/Å, net of any in the perfect cell, on an atom, so that state might gain up to some tenths of an eV by relaxing. With self-interaction taken out, the study in r²SCAN traps a hole 0.81 eV from the valence-band top, at a charge of 0. Methods can differ by half an eV or more on such a carrier, even on one structure.", "HSE06 often makes so wide a gap too narrow, by a few tenths of an eV or, in the widest, by over 2 eV, so levels may lie further from one edge or both than is given, and one just inside the true gap may be missed.", "The remaining notes are on the crystal's structure and ground state.", "Learned potentials relaxed some other structures of this formula and put them higher, and DFT didn't calculate them, so one may still be lower."]}, "run_times": {"this_property": ["Our DFT code, r²SCAN single point (16 atoms, 48 k-points): 7 s on 4 vCPUs (AMD EPYC 9R45).", "Our DFT code, HSE06 single point with band energies (16 atoms, 36 k-points, bands at 6 k-points): 66 s on 16 vCPUs (AMD EPYC).", "Our DFT code, r²SCAN single point with band energies (16 atoms, 108 k-points, bands at 4 k-points): 15 s on 4 vCPUs (AMD EPYC).", "Our DFT code, r²SCAN DFPT Γ-point phonons, permittivity and Born charges with their ground state (16 atoms, 48 k-points, further k-points of its own for the field's response): 91 s on 4 vCPUs (Intel Xeon 6975P-C).", "pydefect, finite-size charge corrections, 17 runs: 2 to 3 s each on 4 vCPUs (AMD EPYC), summing to 35 s.", "Its runs, timed or not, include those on the perfect crystal, and the semilocal search for the defect's structures."]}}